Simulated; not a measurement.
{"material": "amorphous SiO₂/largely crystalline HfO₂ with an oxide layer of 50% Mo and 50% Ta", "family": "dipole layers between amorphous silica and largely crystalline hafnia", "design": {"dopant": "Mo", "codopant": "Ta", "share": 50}, "added_cations_1e14_per_cm2": {"Mo": 3.63, "Ta": 3.63}, "method": "Learned potentials made this structure. NEP89 quenched the two films, and PET-MAD relaxed them, and then, with every mass set to 25 u, melted the middle of the stack at 5000 K, held it at 3200 K for 4.5 ps, cooled it to 1400 K in 9 ps and then to 100 K, and relaxed it. r²SCAN at 500 eV (PAW, Γ point, dipole correction) then relaxed it for up to 12 steps, towards 0.12 eV/Å. Atoms tagged 0 stayed where the potentials put them, and those tagged 2 moved as one body. The undoped stacks' and crystalline oxides' values were calculated beforehand in the DFT code, with the same PAW files. A threshold shift is the vacuum step of a blank, which is the same stack with a layer of HfO₂, less this stack's.", "check_against_measurements": "This method missed its check: for six elements, differences between mean shifts were 0.32 V off, where 0.25 was allowed and predicting no change gives 0.44. That supports a large change's direction, and not its size. The other quantities are unchecked. No measured shift was compared for Mo.", "limits": "There is no silicon channel, gate metal or fixed charge, and the layer was put at the interface by hand. The potentials have no explicit long-range electrostatics. PET-MAD's energies favour large dipoles more than r²SCAN's do, so it probably exaggerates differences between layers. The slab's free faces can set its gap. The melt's height is fixed by an assumed volume for each oxide, which the added thickness mostly repeats.", "note": "This is one small glass. Its step scatters from glass to glass by 0.6 to 1.2 V, depending on the layer, so only the mean of many is a prediction. A state's shares are as the DFT code divides it among the atoms, and another division would give other shares.", "zero_of_the_shifts": "The blank only adds HfO₂ to HfO₂, which should shift nothing, yet its vacuum step lies 0.26 ± 0.05 V from that of the stack with no layer, for an unknown cause. So the zero of these shifts is unsure by about that much, and those from the blank were mostly more negative than the measured ones.", "threshold_shift_of_all_cells_V": {"mean": -0.344, "standard_error": 0.074, "cells": 125, "mean_from_the_stack_with_no_layer": -0.078}, "r2SCAN": {"vacuum_step_hafnia_less_silica_eV": -0.557, "slab_gap_eV": 1.766, "highest_filled_state_shares": {"O": 0.93, "Si": 0.0, "Hf": 0.07, "Ta": 0.0, "Mo": 0.0}, "lowest_empty_state_shares": {"O": 0.37, "Si": 0.03, "Hf": 0.0, "Ta": 0.0, "Mo": 0.6}, "threshold_shift_V": -1.123, "largest_force_left_eV_per_angstrom": 0.083, "dopants": {"Mo": {"effective_coordination_number": 4.03, "oxygen_bond_angstrom": 1.785, "share_of_its_oxygens_on_Si": 0.33, "share_of_its_oxygens_on_Hf": 0.17}, "Ta": {"effective_coordination_number": 5.75, "oxygen_bond_angstrom": 1.99, "share_of_its_oxygens_on_Si": 0.12, "share_of_its_oxygens_on_Hf": 0.71}}, "Si_O_Si_bridges": 42, "oxygens_on_one_Si": 12, "O_O_bonds": 0}, "structure_from_the_learned_potentials": {"cell_angstrom": [10.5, 10.5, 30.0], "elements": "O O Si O O Si O Si Si O O O Si O O O O O O O O O O Si O O O O O Si Si O Si Si O O O O Si O O O O Si Si O Si Si Si O O Si Si O Si O O O Si O O O Si O Si O O Si O O O Si O O Hf O O O Hf O Hf O O O O O O Hf O O Hf O O O O O Hf O Hf O Hf O Hf O Hf Hf O Hf Hf Hf O Hf O O Hf O O Hf O Hf O Hf O O O O O O O O Hf Hf O Hf O O O O Hf O Hf O O O O Ta O Ta Mo O O O O O O O O O O O O O O O O Ta O O Ta Mo O O Mo Mo", "tags": "101110010000011110111100011001100101111000100010100000101101001000011010121221211211122112111121122211222212222121212122112212211112111222211212111111111111111111111111111111", "positions_angstrom": [[6.968, 6.398, 10.459], [4.267, 9.809, 8.635], [2.258, 8.741, 11.789], [1.551, 3.706, 14.367], [2.956, 0.961, 10.239], [1.011, 0.326, 6.588], [6.202, 9.382, 6.714], [3.4, 1.018, 11.831], [4.406, 6.244, 7.056], [1.91, 1.123, 5.486], [3.037, 5.492, 7.447], [6.726, 3.792, 5.027], [10.164, 8.204, 6.475], [1.13, 6.433, 9.805], [7.35, 1.666, 11.179], [3.049, 7.438, 12.334], [0.977, 4.853, 11.931], [7.624, 4.59, 7.445], [2.816, 10.119, 12.459], [9.19, 8.984, 14.234], [2.901, 2.335, 12.642], [2.285, 8.967, 10.173], [8.337, 10.475, 7.705], [10.288, 6.881, 9.016], [7.386, 8.302, 8.753], [1.789, 3.998, 9.221], [7.923, 8.797, 11.479], [5.408, 3.419, 7.308], [9.9, 5.67, 8.01], [7.527, 1.856, 15.229], [6.312, 1.951, 12.391], [10.489, 1.35, 7.293], [3.357, 1.663, 6.013], [1.741, 5.083, 10.459], [8.288, 2.269, 6.373], [8.572, 5.767, 20.659], [5.492, 8.174, 14.305], [3.513, 4.889, 13.434], [7.802, 7.749, 10.206], [9.252, 4.658, 5.523], [2.946, 2.609, 7.294], [0.332, 9.541, 5.862], [5.005, 1.088, 12.018], [2.288, 4.052, 7.622], [7.985, 3.82, 6.055], [8.599, 2.178, 9.009], [7.801, 2.868, 10.215], [4.647, 9.438, 7.094], [2.794, 10.182, 9.204], [0.233, 6.815, 5.84], [1.908, 10.267, 7.812], [6.268, 4.406, 8.298], [8.918, 1.454, 7.611], [4.84, 5.424, 5.69], [3.071, 3.387, 13.889], [10.433, 8.205, 8.089], [3.302, 5.325, 10.853], [8.383, 4.099, 11.118], [7.622, 9.087, 7.368], [9.321, 7.228, 10.223], [4.16, 0.255, 6.241], [5.475, 5.844, 8.265], [0.65, 4.908, 13.574], [4.175, 7.852, 6.847], [10.364, 5.351, 6.478], [8.543, 8.26, 6.315], [1.026, 4.237, 6.621], [3.781, 5.975, 12.258], [6.122, 3.58, 12.508], [4.233, 2.712, 5.097], [6.434, 3.641, 9.686], [5.255, 3.833, 5.712], [5.254, 0.884, 21.233], [6.616, 0.742, 24.913], [9.399, 0.94, 19.705], [6.619, 4.242, 24.923], [1.365, 0.74, 24.914], [2.404, 7.117, 17.355], [2.66, 9.483, 24.544], [1.023, 1.894, 16.399], [1.583, 6.075, 20.801], [9.386, 2.49, 23.154], [2.617, 0.492, 20.978], [4.74, 9.578, 19.415], [5.651, 4.236, 21.338], [9.058, 7.742, 24.966], [6.664, 5.989, 22.961], [7.302, 4.747, 17.286], [7.925, 5.969, 13.075], [6.661, 9.492, 22.956], [3.826, 7.305, 18.822], [9.036, 3.55, 17.719], [6.326, 1.386, 16.24], [7.602, 0.517, 20.41], [6.665, 2.498, 22.959], [2.539, 7.995, 20.312], [0.817, 6.789, 16.328], [1.413, 5.986, 22.961], [2.663, 2.486, 24.547], [6.617, 7.743, 24.915], [1.297, 9.445, 20.795], [5.537, 1.912, 18.865], [7.912, 9.489, 24.54], [4.133, 9.485, 23.154], [10.499, 0.74, 23.44], [7.913, 2.488, 24.544], [0.161, 7.658, 21.289], [7.913, 5.989, 24.546], [2.662, 5.984, 24.549], [10.498, 7.739, 23.44], [3.806, 7.736, 24.971], [6.276, 9.447, 20.748], [3.811, 4.234, 24.973], [5.382, 6.107, 12.328], [5.247, 7.736, 23.444], [0.274, 5.849, 19.289], [4.135, 5.986, 23.161], [1.504, 2.429, 20.874], [1.364, 7.736, 24.916], [0.002, 4.239, 23.444], [3.147, 5.656, 19.774], [10.093, 3.338, 15.875], [9.057, 0.736, 24.965], [9.384, 9.49, 23.148], [7.835, 3.414, 15.603], [3.805, 0.731, 24.967], [1.415, 2.496, 22.96], [8.621, 2.795, 20.546], [0.491, 4.251, 21.251], [0.246, 2.52, 19.312], [6.513, 5.964, 20.624], [5.252, 4.238, 23.448], [9.811, 8.037, 17.189], [6.57, 2.544, 20.603], [0.649, 8.563, 12.184], [4.138, 2.489, 23.16], [1.411, 9.487, 22.957], [9.061, 4.237, 24.967], [5.247, 0.736, 23.441], [9.762, 4.259, 14.084], [9.378, 7.486, 19.416], [1.368, 4.239, 24.922], [5.452, 7.655, 21.363], [9.385, 5.989, 23.157], [0.928, 6.343, 14.318], [3.912, 0.918, 19.569], [6.958, 1.474, 13.771], [9.229, 9.758, 16.355], [6.09, 7.914, 15.863], [9.647, 0.365, 12.338], [10.196, 9.457, 19.586], [7.632, 8.183, 19.993], [3.986, 2.81, 15.102], [3.254, 0.099, 15.76], [8.568, 5.982, 18.199], [0.709, 9.757, 16.029], [4.788, 8.141, 16.993], [8.966, 1.111, 15.387], [7.416, 9.166, 16.224], [0.406, 4.948, 16.607], [9.051, 0.318, 17.805], [0.154, 0.791, 21.334], [5.358, 4.103, 17.143], [7.149, 4.18, 19.278], [2.207, 10.321, 18.553], [9.343, 4.338, 19.512], [3.351, 1.737, 17.735], [6.806, 6.272, 15.968], [4.846, 2.414, 16.805], [1.95, 0.396, 16.793], [3.274, 2.68, 20.138], [5.628, 6.426, 18.917], [6.985, 5.212, 11.939], [9.462, 9.222, 12.527]]}, "structure_after_r2SCAN": {"cell_angstrom": [10.5, 10.5, 30.0], "elements": "O O Si O O Si O Si Si O O O Si O O O O O O O O O O Si O O O O O Si Si O Si Si O O O O Si O O O O Si Si O Si Si Si O O Si Si O Si O O O Si O O O Si O Si O O Si O O O Si O O Hf O O O Hf O Hf O O O O O O Hf O O Hf O O O O O Hf O Hf O Hf O Hf O Hf Hf O Hf Hf Hf O Hf O O Hf O O Hf O Hf O Hf O O O O O O O O Hf Hf O Hf O O O O Hf O Hf O O O O Ta O Ta Mo O O O O O O O O O O O O O O O O Ta O O Ta Mo O O Mo Mo", "tags": "101110010000011110111100011001100101111000100010100000101101001000011010121221211211122112111121122211222212222121212122112212211112111222211212111111111111111111111111111111", "positions_angstrom": [[6.981, 6.315, 10.45], [4.267, 9.809, 8.635], [2.223, 8.661, 11.728], [1.385, 3.558, 14.197], [2.734, 0.917, 10.13], [1.011, 0.326, 6.588], [6.202, 9.382, 6.714], [3.257, 0.979, 11.679], [4.406, 6.244, 7.056], [1.91, 1.123, 5.486], [3.037, 5.492, 7.447], [6.726, 3.792, 5.027], [10.164, 8.204, 6.475], [1.103, 6.392, 9.809], [7.314, 1.599, 11.111], [2.942, 7.329, 12.297], [0.773, 4.655, 11.797], [7.624, 4.59, 7.445], [2.782, 10.06, 12.354], [8.968, 8.769, 14.011], [2.75, 2.31, 12.422], [2.317, 8.848, 10.107], [8.337, 10.475, 7.705], [10.288, 6.881, 9.016], [7.386, 8.302, 8.753], [1.722, 3.95, 9.17], [7.801, 8.785, 11.396], [5.408, 3.419, 7.308], [9.9, 5.67, 8.01], [7.124, 1.525, 15.038], [6.164, 1.827, 12.226], [10.489, 1.35, 7.293], [3.357, 1.663, 6.013], [1.635, 4.986, 10.432], [8.288, 2.269, 6.373], [8.042, 5.396, 20.335], [4.944, 7.93, 14.052], [3.426, 4.782, 13.425], [7.752, 7.686, 10.183], [9.252, 4.658, 5.523], [2.946, 2.609, 7.294], [0.332, 9.541, 5.862], [4.861, 1.092, 11.649], [2.288, 4.052, 7.622], [7.985, 3.82, 6.055], [8.599, 2.178, 9.009], [7.777, 2.837, 10.207], [4.647, 9.438, 7.094], [2.764, 10.107, 9.175], [0.233, 6.815, 5.84], [1.908, 10.267, 7.812], [6.268, 4.406, 8.298], [8.918, 1.454, 7.611], [4.84, 5.424, 5.69], [2.894, 3.264, 13.744], [10.433, 8.205, 8.089], [3.184, 5.197, 10.859], [8.342, 4.056, 11.117], [7.622, 9.087, 7.368], [9.307, 7.253, 10.217], [4.16, 0.255, 6.241], [5.475, 5.844, 8.265], [0.354, 4.604, 13.42], [4.175, 7.852, 6.847], [10.364, 5.351, 6.478], [8.543, 8.26, 6.315], [1.026, 4.237, 6.621], [3.677, 5.866, 12.246], [6.083, 3.452, 12.46], [4.233, 2.712, 5.097], [6.414, 3.615, 9.669], [5.255, 3.833, 5.712], [4.676, 0.491, 20.912], [6.017, 0.341, 24.57], [8.824, 0.548, 19.405], [6.02, 3.841, 24.58], [0.766, 0.339, 24.571], [1.958, 6.731, 17.104], [2.062, 9.082, 24.202], [0.62, 1.536, 16.035], [1.046, 5.698, 20.463], [8.787, 2.089, 22.811], [2.051, 0.109, 20.686], [4.192, 9.183, 19.106], [5.082, 3.841, 20.994], [8.459, 7.341, 24.623], [6.065, 5.588, 22.618], [6.779, 4.432, 16.995], [7.807, 5.846, 13.132], [6.062, 9.091, 22.613], [3.358, 6.943, 18.568], [8.517, 3.201, 17.429], [5.97, 1.019, 16.068], [7.032, 0.134, 20.118], [6.066, 2.098, 22.616], [1.968, 7.607, 19.996], [0.332, 6.375, 16.176], [0.814, 5.585, 22.618], [2.064, 2.085, 24.204], [6.018, 7.342, 24.572], [0.738, 9.057, 20.472], [5.016, 1.524, 18.592], [7.313, 9.088, 24.197], [3.534, 9.084, 22.811], [9.9, 0.339, 23.097], [7.314, 2.087, 24.201], [-0.405, 7.266, 20.953], [7.314, 5.588, 24.204], [2.063, 5.583, 24.206], [9.899, 7.338, 23.098], [3.207, 7.335, 24.628], [5.716, 9.055, 20.437], [3.212, 3.834, 24.63], [5.286, 5.969, 12.231], [4.648, 7.336, 23.101], [-0.25, 5.486, 18.932], [3.536, 5.586, 22.818], [0.933, 2.033, 20.542], [0.766, 7.335, 24.574], [-0.597, 3.838, 23.101], [2.647, 5.288, 19.503], [9.643, 2.929, 15.642], [8.458, 0.336, 24.622], [8.785, 9.089, 22.805], [7.374, 3.112, 15.3], [3.206, 0.33, 24.624], [0.816, 2.095, 22.617], [8.078, 2.404, 20.246], [-0.098, 3.86, 20.884], [-0.303, 2.092, 18.969], [5.977, 5.57, 20.307], [4.653, 3.838, 23.105], [9.334, 7.687, 16.951], [6.03, 2.159, 20.315], [0.609, 8.531, 12.083], [3.539, 2.088, 22.817], [0.812, 9.086, 22.614], [8.462, 3.836, 24.624], [4.648, 0.336, 23.098], [9.51, 3.787, 13.806], [8.824, 7.112, 19.136], [0.769, 3.838, 24.579], [4.842, 7.251, 20.997], [8.786, 5.588, 22.814], [0.451, 6.062, 14.157], [3.334, 0.518, 19.276], [6.57, 1.11, 13.586], [8.79, 9.374, 16.102], [5.582, 7.596, 15.577], [9.554, 0.299, 12.304], [9.632, 9.08, 19.281], [7.072, 7.788, 19.71], [3.731, 2.47, 14.867], [2.825, -0.295, 15.439], [8.037, 5.668, 17.856], [0.266, 9.391, 15.818], [4.328, 7.85, 16.756], [8.586, 0.82, 15.188], [6.997, 8.772, 15.84], [-0.022, 4.516, 16.368], [8.456, -0.06, 17.521], [-0.413, 0.398, 21.004], [4.866, 3.739, 16.937], [6.654, 3.822, 18.984], [1.703, 9.959, 18.264], [8.817, 3.949, 19.215], [2.882, 1.336, 17.414], [6.191, 5.912, 15.641], [4.462, 2.022, 16.624], [1.534, 0.043, 16.478], [2.694, 2.284, 19.792], [5.137, 6.012, 18.575], [6.91, 5.108, 11.944], [9.391, 9.144, 12.369]]}, "run_times": ["melt and quench of 2 cells with the learned potential PET-MAD, 64 runs (174 atoms): 3,138 to 5,772 s each on 4 vCPUs (AMD EPYC, Intel Xeon).", "r²SCAN relaxation, 128 runs (174 atoms): 139 to 947 s each on 16 vCPUs (AMD EPYC, Intel Xeon).", "HSE06 single point, 4 runs (174 atoms): 534 to 1,585 s each on 16 vCPUs (AMD EPYC, Intel Xeon)."]}